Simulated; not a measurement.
{"formula": "Ti4Ni2O", "space_group": "Fd-3m", "property": "electron–phonon coupling and superconductivity", "method": {"name": "An attempt at harmonic phonons and their coupling to the electrons by linear response in r²SCAN, without spin–orbit coupling, and then at the isotropic Eliashberg equations, with an assumed μ* of 0.13, the conventional value (arXiv:cond-mat/9604124), which we take at the phonons' root mean square energy", "program": "dft", "known_error": "In our tests on 39 superconductors it gave 0.3 to 5.5 times the measured transition temperature, and typically 1.3 times, on 20 its λ was typically 1.5 times the value inferred from experiment, and a few metals that hardly superconduct, or don't, got transitions of up to 12 K."}, "notes": ["The DFT code relaxed the crystal again in r²SCAN, where its volume is 0.8% smaller and its atoms move by up to 0.10 Å. Linear response gave its harmonic phonons and their coupling to the electrons, on a mesh that stands for a supercell 11 Å wide. The electrons' smearing of 0.4 eV, with which the phonons were calculated, can hide a weak charge-density wave. For the sums over the Fermi surface, the phonons and their coupling were interpolated onto a much denser mesh.", "In our test, V and two compounds of Ni got three to five times their measured transitions, and other crystals that are rich in V, Cr or Ni may too.", "The remaining notes are on the crystal's structure and ground state.", "r²SCAN can give a metal moments that are too large, or that the real one lacks, and can choose the wrong order."], "caution": "Some of these results are doubtful; see the notes after them.", "values": {"electron_phonon_coupling_lambda": null, "superconducting_temperature_K": null}, "structure": {"origin_choice": 2, "cell": {"a": 11.285}, "sites": [["Ti", "16c", 0, 0, 0], ["Ti", "48f", 0.4416, 0.125, 0.125], ["Ni", "32e", 0.207, 0.207, 0.207], ["O", "16d", 0.5, 0.5, 0.5]], "relaxed_in": "r²SCAN", "starting_structure": "a measured one from the Crystallography Open Database"}, "ground_state": {"method": "r²SCAN", "program": "dft", "energy_above_hull_meV_per_atom": 0, "magnetic_order": "ferromagnetic"}, "notes_on_the_results": {"notes": ["No value is given. The ground state has moments, which a run in PBEsol didn't keep, and this calculation is of the crystal without them.", "It is a semimetal or a poor metal, with a plasma energy of 1.4 eV in r²SCAN, whose few carriers depend too much on the functional and the mesh. The run's numbers follow all the same. They may be far off.", "Coupling: λ = 1.75, with 1.39 states per eV per atom at r²SCAN's Fermi level. The density of states is averaged over much less than 0.1 eV, and a mean over that range differs from it. The phonons that couple have a logarithmic mean of 14.7 meV and a root mean square of 18.5 meV, so λ⟨ω²⟩ = 600 meV². That product goes inversely as the mass of the atoms that move, so it weighs light atoms most, and compares the strength of scattering only between crystals of like masses. The highest phonon is 61.2 meV.", "Phonons under 13.8 meV give half of λ. By wavevector, the 46% of the zone that couples most strongly gives half. The three lowest of the 84 branches give 16%. By the atoms that move, Ti gives 0.73, Ni gives 0.98 and O gives 0.04.", "Transition: the isotropic Eliashberg equations give 22.5 K with an assumed repulsion of μ* = 0.13 at the phonons' root mean square energy, 25.0 K with 0.10 and 20.0 K with 0.16. McMillan's formula gives 20.6 K, and Allen and Dynes's 23.5 K.", "The anisotropic equations, which let the gap vary over the Fermi surface as it can in a clean crystal, and follow the density of states away from the Fermi level, give 19.9 K. At a quarter of that temperature, the middle 90% of the states at the Fermi level have gaps of 3.62 to 4.22 meV, a spread of 15% of their mean.", "The coupling makes the electrons 1 + λ = 2.75 times as heavy, and with that their heat capacity over the temperature is γ = 63.17 mJ/(mol K²) per formula unit. The bands alone give a plasma energy of E = 1.4 eV and a Fermi speed of v = 0.08 × 10⁶ m/s, in the mean over directions. Without defects, the London penetration depth is then ħc√(1 + λ)/E = 237 nm. Mitrović's fit gives a superconducting gap of Δ = 4.4 meV for the isotropic transition, and so a coherence length of ħv/(πΔ(1 + λ)) = 1.41 nm.", "With an eighth of the points on the mesh for the Fermi surface, λ comes out 2% higher, and the transition 0.3 K higher. The density of states on the mesh for the Fermi surface is 44% above the converged one, so λ is probably about as much too high. The figure that is given for the states at the Fermi level is the converged one, and not the mesh's. The phonons' own mesh wasn't refined. At q = (0.5, 0.5, 0.5) in the reciprocal axes of the cell that is given, where a distortion would double the primitive cell, the phonons are merely interpolated, so an instability there could be missed.", "Its λ is over 1.3, and one so large is often overstated. In our test, three compounds with one got about two to four times the λ that measurements give. Spin fluctuations are left out, and if they are strong here they would lower the transition, or remove it."]}, "run_times": {"this_property": ["r²SCAN single point (28 atoms, 3×3×3 k-mesh): 14 s on 4 vCPUs (AMD EPYC).", "r²SCAN single point (28 atoms, 7×7×7 k-mesh): 15 s on 16 vCPUs (AMD EPYC).", "r²SCAN relaxation (28 atoms, 5×5×5 k-mesh, 6 steps): 14 s on 16 vCPUs (AMD EPYC).", "r²SCAN DFPT electron–phonon coupling with its ground state, Boltzmann resistivity and Eliashberg equations (28 atoms, 108 k-points, 4-point q-mesh, 2,048-point fine k- and q-mesh): 93 min on 60 vCPUs (Intel Xeon).", "Together these used 93 vCPU-hours."]}}